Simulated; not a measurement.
{"formula": "Sr2Co3O8", "space_group": "P-1", "property": "a calculation that gave no result", "of": {"calculation": "magnetocrystalline anisotropy", "settings": {"functional": "r2SCAN", "self-consistent": false}}, "method": {"name": "magnetocrystalline anisotropy, for the crystal as relaxed in r²SCAN+U (U = 2.3 eV on Co)", "program": "dft"}, "notes": ["The remaining notes are on the crystal's structure and ground state.", "In our tests on oxides, the gap in r²SCAN with a U missed measured ones by 0.5 eV on average, and was about as often too wide as too narrow.", "r²SCAN+U can choose the wrong magnetic order, or give one to a crystal that really has none.", "With a U, an order of the d orbitals can distort a crystal far more than it really does."], "caution": "The crystal's structure or ground state is in some doubt; see the notes after the results.", "structure": {"cell": {"a": 4.981, "b": 5.789, "c": 6.341, "alpha": 115.2, "beta": 106.97, "gamma": 90.52}, "sites": [["Sr", "2i", 0.1788, 0.7202, 0.4477], ["Co", "1a", 0, 0, 0], ["Co", "2i", 0.4961, 0.2542, 1], ["O", "2i", 0.1101, 0.6929, 0.8268], ["O", "2i", 0.1257, 0.1282, 0.8154], ["O", "2i", 0.3981, 0.0813, 0.1831], ["O", "2i", 0.4771, 0.5818, 0.1985]], "relaxed_in": "r²SCAN+U (U = 2.3 eV on Co)", "starting_structure": "a guess, made by putting other elements into another crystal's structure, and relaxing or resizing it with learned potentials"}, "ground_state": {"method": "r²SCAN+U", "program": "dft", "energy_above_hull_meV_per_atom": 70, "magnetic_order": "ferrimagnetic", "kind_of_order_is_decided_in_this_method": false}, "notes_on_the_results": {"notes": ["The anisotropy is not settled, since the spins' response to spin–orbit coupling comes out unstable. An unstable response may be the method's fault, or the calculated collinear order may be no minimum.", "The remaining notes are on the crystal's structure and ground state.", "The crystal's relaxation began in space group C2/m with 13 atoms in the primitive cell, and didn't keep that symmetry.", "Learned potentials relaxed some other structures of this formula and put them higher, and DFT didn't calculate them, so one may still be lower.", "The magnetic order is undecided, since the lowest states are too close to rank with confidence.", "The gap depends on the order: in r²SCAN+U and on the same k-points, another state, with opposed spins and no net moment, has a gap that is 0.11 eV wider."]}, "run_times": {"this_calculation": ["r²SCAN single point with force-theorem magnetic anisotropy, stopped by an error, 3 runs (13 atoms, 64 k-points, spin-polarised): 42 to 83 s each on 16 vCPUs (AMD EPYC), summing to 2.8 min."]}}